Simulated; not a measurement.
{"formula": "Rb2Li3GaS4", "space_group": "Ibam", "property": "relaxed structure and formation energy", "method": {"name": "r²SCAN", "program": "dft", "known_error": "On compounds other than oxides and halides in our tests, it missed measured formation enthalpies by 0.06 eV per atom and volumes by 1.6% on average. Its competing phases and elements may have used any of our builds. Put on one zero, their energies agreed within 0.13 meV per atom in nine of ten, but about one magnetic run in fifty ended in another state."}, "notes": ["A learned potential took the relaxation's first steps, and DFT finished it. No distortion of lower symmetry was looked for, except any that an order of spins or orbitals brings, so the crystal may be unstable against one.", "The hull is built from a list of measured and predicted phases of these elements, in the same method. Most of those were relaxed by a learned potential and then loosely by DFT, which in a few left the potential's cell as it was.", "A label such as Li1 counts that element's sites, in the structure's order.", "The formation energy is relative to bcc Rb, bcc Li, α-Ga and orthorhombic S₈.", "Our list of phases has no other structure of this formula, so none was compared.", "The gap in r²SCAN is typically 20 to 30% too narrow, by our tests."], "values": {"formation_energy_eV_per_atom": -1.436, "energy_above_hull_meV_per_atom": 0, "cohesive_energy_eV_per_atom": 3.52, "band_gap_eV": 3.73, "gap_is_direct": false, "least_direct_gap_eV": 3.9, "density_g_per_cm3": 2.91, "volume_Å3_per_atom": 22.21, "magnetic_order": "none", "dimensions_of_bonding": 3, "is_polar": false, "nearest_neighbours_Å": {"Ga–S": 2.3, "Li–S": 2.43, "Rb–S": 3.48}, "neighbours": {"Rb": "8 S at 3.48 to 3.60 Å [RbS₈ cube]", "Li1": "4 S at 2.43 Å, 2 Li at 2.78 Å and 2 Ga at 2.88 Å [LiS₄ tetrahedron, angles 101 to 116°]", "Li2": "4 S (2 at 2.44 and 2 at 2.47 Å), 3 Li (1 at 2.78 and 2 at 2.88 Å) and 1 Ga at 2.94 Å [LiS₄ tetrahedron, angles 99 to 116°]", "Ga": "4 S at 2.30 Å and 4 Li (2 at 2.88 and 2 at 2.94 Å) [GaS₄ tetrahedron]", "S": "1 Ga at 2.30 Å, 3 Li (1 at 2.43, 1 at 2.44 and 1 at 2.47 Å) and 4 Rb at 3.48 to 3.60 Å"}, "shortest_distances_of_other_pairs_Å": {"Rb–Li": 3.89, "Rb–Ga": 3.96, "Rb–Rb": 3.97}, "lowest_mixture_of_other_formulas": [{"formula": "Li2S", "space_group": "Fm-3m", "share_of_atoms": 0.45, "formation_energy_eV_per_atom": -1.511, "structure_is_from": "the Materials Project"}, {"formula": "Rb3GaS3", "space_group": "C2/m", "share_of_atoms": 0.35, "formation_energy_eV_per_atom": -1.314, "structure_is_by_analogy": true}, {"formula": "RbGaS2", "space_group": "C2/c", "share_of_atoms": 0.2, "formation_energy_eV_per_atom": -1.249, "structure_is_from": "the Materials Project"}], "energy_above_that_mixture_meV_per_atom": -46}, "structure": {"cell": {"a": 5.751, "b": 11.444, "c": 13.496}, "sites": [["Rb", "8j", 0.2405, 0.1247, 0], ["Li", "4a", 0, 0, 0.25], ["Li", "8g", 0, 0.2431, 0.25], ["Ga", "4b", 0.5, 0, 0.25], ["S", "16k", 0.2308, 0.3816, 0.1539]], "relaxed_in": "r²SCAN", "before_relaxation": {"source": "a guess, made by putting other elements into another crystal's structure, and relaxing or resizing it with learned potentials", "space_group": "Ibam", "cell": {"a": 5.769, "b": 11.474, "c": 13.498}, "sites": [["Rb", "8j", 0.2436, 0.1241, 0], ["Li", "4a", 0, 0, 0.25], ["Li", "8g", 0, 0.2425, 0.25], ["Ga", "4b", 0.5, 0, 0.25], ["S", "16k", 0.2305, 0.3815, 0.154]]}}, "notes_on_the_results": {"notes": ["Through its 4 S, Li1 shares edges with 2 Li and 2 Ga, and corners with 4 Li (Li–S–Li 115°). Through its 4 S, Li2 shares edges with 3 Li and 1 Ga, and corners with 2 Li (Li–S–Li 115°) and 2 Ga. Through its 4 S, Ga shares edges with 4 Li, and corners with 4 Li. That count leaves out Rb.", "The relaxed crystal is itself among the listed phases, one built by analogy with a form of Rb₂Li₃GaO₄.", "No moments survive from a start with parallel spins.", "The band gap is indirect, from the zone-boundary point k = (0, 0, 1) to Γ. The least direct gap lies at Γ. Here k is in the reciprocal axes of the conventional cell."]}, "run_times": {"relaxation_and_ground_state": ["The learned potential PET-MAD, first guess at the structure, which DFT may not use (20 atoms): 11 s on 4 vCPUs (AMD EPYC).", "r²SCAN single point (20 atoms, 24 k-points, spin-polarised): 20 s on 4 vCPUs (Intel Xeon).", "r²SCAN single point (20 atoms, 135 k-points): 10 s on 16 vCPUs (AMD EPYC).", "r²SCAN relaxation (20 atoms, 24 k-points, 4 steps): 8 s on 16 vCPUs (AMD EPYC).", "r²SCAN single point with band energies (20 atoms, 24 k-points, bands at 58 k-points): 14 s on 16 vCPUs (AMD EPYC).", "r²SCAN single point with band energies (20 atoms, 24 k-points, bands at 16 k-points): 17 s on 4 vCPUs (AMD EPYC).", "Together these used 12 vCPU-minutes."]}}